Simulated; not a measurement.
{"formula": "AgAlSe2", "space_group": "I-42d", "property": "surface energy and band edges", "of": {"face": "(1 0 2)", "termination": "Se, with Ag2Al2Se2 at 0.15 Å beneath it as cut"}, "method": {"name": "r²SCAN on a slab, with HSE06 for the band edges that are marked so", "program": "dft", "known_error": "In our tests on ten faces, ionisation energies were on average 0.4 eV off in HSE06 and 0.8 in r²SCAN, and up to 1.1 and 1.7 too low (MgO), and seven faces' affinities 0.3 and 0.4 eV off on average, and up to 0.9 and 1.2; the surface energy is untested."}, "notes": ["The band edges are the crystal's own, and leave out the face's states in the gap.", "The cut breaks 4.1 Ag–Se (2.66 Å) and 4.1 Al–Se (2.40 Å) bonds per nm², for the two new faces together.", "The slab is bare and stoichiometric. A learned potential (PET-OMat) chose its cut and starting positions, from which r²SCAN relaxed it, with its middle held. A reconstruction may have been missed.", "The remaining notes are on the crystal's structure and ground state.", "r²SCAN puts Cu's and Ag's filled d levels too high, so such a compound's gap is typically 0.6 to 1.1 eV too narrow, and can close."], "structure": {"cell": {"a": 6.001, "c": 10.935}, "sites": [["Ag", "4a", 0, 0, 0], ["Al", "4b", 0, 0, 0.5], ["Se", "8d", 0.2875, 0.25, 0.125]], "relaxed_in": "r²SCAN", "starting_structure": "a measured one from the Crystallography Open Database", "slab": {"atoms": 72, "thickness_A": 18.2, "surface_cell": {"a": 6.0, "b": 16.24, "gamma": 90.0}}}, "values": {"surface_energy_J_per_m2": 0.47, "ionisation_energy_eV": 6.03, "electron_affinity_eV": 4.24, "ionisation_energy_hse06_eV": 6.43, "electron_affinity_hse06_eV": 4.12, "gap_at_face_eV": 1.41, "filled_surface_states_above_valence_top_eV": 0.37, "tensile_surface_stress_averaged_over_directions_N_per_m": 0.4, "outer_atoms_move_out_from_slab_middle_A": {"Se": 0.41}}, "ground_state": {"method": "r²SCAN", "program": "dft", "energy_above_hull_meV_per_atom": 0, "magnetic_order": "none"}, "run_times": {"this_property": ["The learned potential PET-OMat, first guess at the structure, which DFT may not use (8 atoms): 7 s on 4 vCPUs (Intel Xeon).", "The learned potential PET-OMat, screening and relaxations of candidate slabs, 3 runs (at most 128 atoms): from 33 s (1 face) to 7.8 min (13 faces) on 16 vCPUs (AMD EPYC), summing to 10 min.", "r²SCAN single point, 6 runs (cell with vacuum): from 13 s (24 atoms, 12 k-points) to 2.4 min (72 atoms, 8 k-points) on 16 vCPUs, summing to 6.0 min.", "r²SCAN single point, 7 runs: from 4 s (8 atoms, 54 k-points) to 2.6 min (48 atoms, 2 k-points, cell with vacuum) on 4 vCPUs, summing to 4.7 min.", "r²SCAN relaxation in a fixed cell, 6 runs (cell with vacuum): from 43 s (24 atoms, 9 k-points, 4 steps) to 5.6 min (72 atoms, 3 k-points, 5 steps) on 16 vCPUs, summing to 17 min.", "r²SCAN single point with band energies, 3 runs (cell with vacuum): from 61 s (32 atoms, 12 k-points, bands at 20 k-points) to 7.2 min (72 atoms, 8 k-points, bands at 14 k-points) on 16 vCPUs (AMD EPYC), summing to 9.6 min.", "r²SCAN single point with band energies, 2 runs (8 atoms, bands at 1 k-point): 6 s (75 k-points) and 6 s (32 k-points) on 4 vCPUs (Intel Xeon).", "HSE06 single point with band energies (8 atoms, 75 k-points, bands at 2 k-points): 51 s on 16 vCPUs (Intel Xeon).", "HSE06 single point, 2 runs (24 atoms, 4 k-points, cell with vacuum): 2.2 to 5.8 min each on 16 vCPUs (AMD EPYC).", "HSE06 single point (48 atoms, 2 k-points, cell with vacuum): 16 min on 32 vCPUs (AMD EPYC).", "Together these used 22 vCPU-hours.", "These runs were for 3 cuts of its faces together."]}}